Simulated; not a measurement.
{"formula": "Ac2BrF5", "space_group": "Immm", "property": "orbital make-up of the electronic states", "method": {"name": "r²SCAN, with Löwdin's projections of the states", "program": "our DFT code", "known_error": "In our tests on 61 crystals, our DFT code and VASP agreed within 0.05 eV on a centre and 1 point on a share nine times in ten, but another choice of orbitals often changes a share by 10 to 60% of itself, and typically moves a centre by 0.1 eV, or by 0.3 for an early metal's d and 0.7 for a metal's p."}, "notes": ["Our DFT code projects the states on free atoms' orbitals, made orthogonal by Löwdin's method, and our own script averages over energy, so counts and shares are approximate.", "A shell's centre is the mean energy of the middle 80% of its filled states, over all its element's atoms, and its marks are the means around their 10% and 90% points. Its count includes its share of the bonds, so a formally empty shell has one too.", "What a shell has below the lowest energy that is counted, as in the 2s bands of N, O and F, is left out, so its count can be short.", "Energies are from the valence-band top, and states are counted down to −12 eV. A shell may have gaps between its marks, so its centre is a mean and needn't be a level. Weight in a distant band can pull a mark far out, and the centre too.", "The shares of the highest filled and the lowest empty state are means over any states that are degenerate with them. Those within 0.3 eV can differ, since a flatter band nearby can outweigh that state.", "The d shell of Ac is wide enough to take in part of the neighbours' states, so its weight in the filled states can be too high.", "The f shell of Ac is empty in the free atom, so its count is mixed in from other states, and its weight in the filled states depends much on the projection.", "r²SCAN puts the empty f levels of Ac too low, so their share of the lowest empty states can be too high.", "These states are calculated without spin–orbit coupling, which would split Br 4p.", "The remaining notes are on the crystal's structure and ground state.", "The gap of a halide in r²SCAN is typically 25 to 35% too narrow, by our tests."], "caution": "Some of these results are doubtful; see the notes after them.", "structure": {"cell": {"a": 4.242, "b": 7.495, "c": 10.082}, "sites": [["Ac", "4i", 0, 0, 0.2664], ["Br", "2b", 0, 0.5, 0.5], ["F", "2c", 0.5, 0.5, 0], ["F", "8l", 0, 0.3202, 0.1883]], "relaxed_in": "r²SCAN", "starting_structure": "a calculated one from the Alexandria database"}, "values": {"filled_shells": {"Ac 6d": {"electrons_per_atom": 0.9, "centre_eV": -3.15, "lower_mark_eV": -4.0, "upper_mark_eV": -1.2}, "Ac 5f": {"electrons_per_atom": 0.4, "centre_eV": -2.66, "lower_mark_eV": -3.7, "upper_mark_eV": -0.8}, "Br 4p": {"electrons_per_atom": 5.4, "centre_eV": -0.48, "lower_mark_eV": -1.2, "upper_mark_eV": -0.1}, "F 2p": {"electrons_per_atom": 5.4, "centre_eV": -2.77, "lower_mark_eV": -3.8, "upper_mark_eV": -2.1}}, "shares_within_0.3_eV_of_the_valence_band_top_percent": {"Br 4p": 90, "F 2p": 6, "Ac 6d": 2, "Ac 5f": 2, "the rest": 1}, "shares_within_0.3_eV_of_the_conduction_band_bottom_percent": {"Ac 6d": 12, "Ac 5f": 7, "F 2p": 1, "Br 4p": 1, "the rest": 80}, "shares_of_the_highest_filled_state_percent": {"Br 4p": 89, "F 2p": 8, "Ac 6d": 2, "Ac 5f": 1}, "shares_of_the_lowest_empty_state_percent": {"Ac 6d": 9, "Ac 5f": 6, "the rest": 85}}, "ground_state": {"method": "r²SCAN", "program": "our DFT code", "energy_above_hull_meV_per_atom": 41, "magnetic_order": "none"}, "notes_on_the_results": {"notes": ["The rest of the states lies in shells that aren't named, such as most elements' outer s, or in no orbital, as between the atoms. At the conduction-band bottom it is so large that the named shells are a poor description. Most metals' empty p shells aren't projected on, so their neighbours' counts and shares take in part of that weight."]}, "run_times": {"this_property": ["Our DFT code, r²SCAN single point with density of states (8 atoms, 7×7×7 k-mesh, 15×15×15 k-mesh for the density of states): 43 s on 16 vCPUs (Intel Xeon)."]}}